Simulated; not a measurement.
{"property": "capture of carriers at a defect's level", "host": "α-Al₂O₃", "formula": "Al2O3", "space_group": "R-3c", "defect": "Ga on a site of Al next to N on a site of O", "symbol": "Ga_Al–N_O", "level": "(+2/+1)", "series": ["Capture at the levels of Ga_Al–N_O in α-Al₂O₃", "Capture at the (+2/+1) level of Ga_Al in α-Al₂O₃, alone and with a neighbouring defect", "Capture at the (+2/+1) level of N_O in α-Al₂O₃, alone and with a neighbouring defect"], "method": "Every value is calculated by DFT, and not measured, in our plane-wave PAW DFT code. Each is under its method's name: the screened hybrid HSE06; DD-r²SCAN, which is r²SCAN with a share of 1/ε∞ = 0.322 of unscreened exact exchange; the middle-range hybrid HISS; or plain r²SCAN, whose gap is too narrow. The cell has 190 sites, on r²SCAN's lattice, with one mean-value k-point and smooth cutoffs centred on 510 eV (HSE06 and HISS) and 540 eV (DD-r²SCAN and r²SCAN). Each charge's start came from a search of many sites, shapes and spins in r²SCAN and HSE06, on an earlier build. HSE06 relaxed those starts. To find two states that a downhill path joins, one charge's structure is then given the other charge and relaxed. Each method relaxed both states at those spins, and followed each along the line through the minima, with closed shells kept unpolarised. Lower electronic states were searched for at both minima's structures, and not at the other points. The points take a looser SCF tolerance than the default, which moved a test's energy by under 0.2 meV. Where the carrier leaves its orbital on the defect, the difference of the two curves is extended as a straight line. Levels have Kumagai and Oba's correction (Phys. Rev. B 89, 195205), and count from that method's own band edges. The ions beyond the cell are added, as a second vibration that a point charge displaces, to the relaxation energies, Huang–Rhys factors, light, barriers and cross-sections. Cross-sections follow Alkauskas, Yan and Van de Walle (Phys. Rev. B 90, 075202), on each method's anharmonic curves. All take HSE06's electron–phonon coupling with the bands within 26 meV of the edge, uncorrected for the cell's charge, and a point charge's Sommerfeld factor at HSE06's harmonic mean mass. That analysis is by our own code. There is no spin–orbit coupling, dispersion term, vibrational entropy or narrowing of the gap by vibrations.", "lab_check": {"result": "This kind missed most of the marks that were set before it was compared with measurements. Only its levels passed. The figures are HSE06's, mostly for Si, Ge and GaN, and no gate oxide or silicon nitride was checked.", "levels": "Passed in HSE06 and DD-r²SCAN, and missed in the other two. 55 of 57 were found, and missed by 0.13 eV on average (10% of the gap), and by up to 0.67. DD-r²SCAN's missed by 0.13, HISS's by 0.18 and r²SCAN's by 0.28. Differences within a host missed by 0.14 eV, which is 90% of their mean size, though those over 0.2 eV had the right sign in 93% of pairs. The only three in oxides (Ga₂O₃ and ZnO) were all about 0.4 eV too shallow (34 to 71% of their depth). HSE06's gaps of GaN and AlN are 8% too narrow, and the other hybrids' 5 to 16% too wide. Oxides' gaps may be further off.", "relaxation_energies": "Missed. 20 were too large by 0.17 eV on average (53% of the measured mean), as an offset and not a factor, and the other hybrids' were larger still. In GaN about 0.07 eV of that comes from how the measured ones are defined. Changes within a host were good to 28%, and those over 0.1 eV had the right sign in 96% of pairs. Ten phonon energies were 37% too low, largely as they leave out the ions beyond the cell.", "light": "Missed. All 16 energies were too low, by 0.45 eV on average (17%; DD-r²SCAN's missed by 12% and HISS's by 11%) and by up to 1.3 in ZnO, though changes over 0.2 eV within a host all had the right sign. Ten widths in GaN were within 11% on average, but their order was unreliable.", "cross_sections": "Missed badly. 30 of 44 got a value. The 16 that release under three times their relaxation energy were off by a median factor of 10, and by up to 10⁵. The other 14 were off by a median factor of about 6,000, and by up to 10¹⁰ or more, nearly all too low, as were all 7 at attractive centres.", "barriers": "Missed. The cross-sections' own had a value for only 11, which missed by 0.02 eV on average, or as much as their size. Of the 16 classical barriers on the curves, 8 were under 0.1 eV, and the rest were 0.12 to 2.3 eV. So a high barrier or a small cross-section here doesn't show that the real capture is slow."}, "known_error": "A random sample, of 69 levels of 25 defects, was repeated in HSE06 in a cell about twice as large, at one k-point. In gaps over 2 eV the levels moved by 0.3% of the gap on average, the relaxation energies by 1.5% of their mean and the barriers by 5% of theirs. In narrower gaps those were 1.3%, 7% and 27%, the last mostly in a few cases. Cross-sections typically moved under twofold, but at worst by over 10⁵ (in Ge). By the later, fuller set of those repeats, about one in nine distances between the minima, and one in seven Huang–Rhys factors, moved by 10% or more. Searching 26 crossings in all coordinates changed their barriers by about 20% of their mean, and lowered 5 by over 0.1 eV. In a small cell, VASP's HSE06 repeated 172 sums of the two relaxation energies to 0.3% of their mean in the wider gaps, and to 0.5% in the narrower. In one more it ended in another electronic state, and was 55% higher. A barrier that rests on an extended curve is rough. Searching 61 defects again, with three times the random moves, found a lower state at 7 of their 183 stable charges (4%).", "definitions": "Q is the mass-weighted distance along the straight line from the higher charge's minimum (x = 0) to the lower's (x = 1). A charge's relaxation energy is its energy at the other's structure above its own minimum. Its phonon energy is from the cell's curvature along Q about that minimum, and its Huang–Rhys factor counts the phonons in its relaxation. A barrier on the curves is the least classical energy at which the two states meet, with the carrier at its band's edge. Tunnelling or a crossing off the line can make a real activation energy far lower, and a repulsive centre's field adds to it. Marcus's is (released − λ)²/4λ, for the mean relaxation energy λ, where the two are within twofold. A capture is inverted if it releases more than the final charge's relaxation energy. Light's energies are vertical ones, between the level and that band's edge. They're given where they lie in the gap and both charges keep the carrier on the defect, and don't show that it glows. A width is at half height, for a Gaussian. It takes one vibration along the line for all those in the cell, and so is narrower than they would give wherever soft and stiff ones both take part. A cross-section is for direct capture by many phonons alone, into one final structure, and is the coefficient over √(3kT/m), with the density-of-states mass. It leaves out capture through excited or hydrogen-like states, other vibrations, Auger capture and light, so a real one can be far larger. The carrier is taken to be in its band, though many oxides trap holes by themselves. A host's atom between the sites, with an empty site beside it, has sometimes just swung aside by about 1 Å, with its bonds whole. A small v is a vacancy.", "notes_with_values_in_HSE06_unless_they_name_another_method": ["Some of these results are doubtful; see the notes after them."], "band_gap_eV": {"HSE06": 8.11, "DD-r²SCAN": 10.15, "HISS": 9.45, "r²SCAN": 7.15}, "level_above_valence_band_eV": {"HSE06": 1.2, "DD-r²SCAN": 2.31, "HISS": 1.85, "r²SCAN": 0.42}, "distance_between_the_minima_u½Å": {"HSE06": 1.92, "DD-r²SCAN": 1.96, "HISS": 1.94, "r²SCAN": 1.87}, "longest_move_of_an_atom_Å": {"HSE06": 0.25, "DD-r²SCAN": 0.26, "HISS": 0.25, "r²SCAN": 0.27}, "part_of_each_relaxation_energy_from_ions_beyond_the_cell_eV": 0.39, "states": [{"charge": 2, "net_spin_μB": 1, "structure_in_HSE06": "One N lies 0.65 Å from a 4-fold site of O, with 1 O at 1.43 Å and 3 Al at 1.96 to 2.11 Å. One Ga lies on a 6-fold site of Al, with 5 O at 1.82 to 2.13 Å. Those two atoms are 2.64 Å apart. Of the host's other atoms, these have drawn apart: O–Al from 1.97 to 2.88 Å.", "relaxation_is_a_rough_one_from_an_extended_curve_in": "r²SCAN", "relaxation_energy_eV": {"HSE06": 1.58, "DD-r²SCAN": 1.82, "HISS": 1.82, "r²SCAN": 1.29}, "phonon_energy_meV": {"HSE06": 56, "DD-r²SCAN": 58, "HISS": 58, "r²SCAN": 53}, "Huang_Rhys_factor": {"HSE06": 25.0, "DD-r²SCAN": 28.0, "HISS": 28.0, "r²SCAN": 20.0}}, {"charge": 1, "net_spin_μB": 0, "structure_in_HSE06": "One N lies 0.40 Å from a 4-fold site of O, with 1 O at 1.60 Å, 3 Al at 1.92 to 1.97 Å and 1 Ga at 2.30 Å. One Ga lies on a 6-fold site of Al, with 5 O at 1.88 to 2.12 Å and 1 N at 2.30 Å. Those two atoms are 2.30 Å apart. Of the host's other atoms, these have drawn apart: O–Al from 1.97 to 2.89 Å.", "relaxation_energy_eV": {"HSE06": 1.77, "DD-r²SCAN": 1.91, "HISS": 1.9, "r²SCAN": 1.69}, "phonon_energy_meV": {"HSE06": 56, "DD-r²SCAN": 58, "HISS": 58, "r²SCAN": 55}, "Huang_Rhys_factor": {"HSE06": 28.0, "DD-r²SCAN": 30.0, "HISS": 30.0, "r²SCAN": 27.0}}], "electron_capture": {"reaction": "Ga_Al–N_O(+2) + e⁻ → Ga_Al–N_O(+1)", "centre": "attractive", "energy_released_eV": {"HSE06": 6.91, "DD-r²SCAN": 7.84, "HISS": 7.6, "r²SCAN": 6.73}, "barrier_on_the_curves_eV": {"HSE06": "over 2.5", "DD-r²SCAN": "over 2.5", "HISS": "over 2.5", "r²SCAN": "over 2.5"}, "Marcus's_barrier_eV": {"HSE06": "over 2.5", "DD-r²SCAN": "over 2.5", "HISS": "over 2.5", "r²SCAN": "over 2.5"}, "emitted_light_eV": {"HSE06": 5.14, "DD-r²SCAN": 5.93, "HISS": 5.7, "r²SCAN": 5.05}, "its_width_at_0_K_eV": {"HSE06": 0.82, "DD-r²SCAN": 0.84, "HISS": 0.84, "r²SCAN": 0.81}, "absorbed_light_that_frees_the_carrier_eV": {"DD-r²SCAN": 9.66, "HISS": 9.42}, "doubts_on_the_cross_section": "In HSE06 the capture releases over three times its relaxation energy, where one vibration gives far too little, and other routes usually take over. An attractive centre often captures much faster through its hydrogen-like states.", "direct_multiphonon_cross_section_at_300_K_cm²": {"HSE06": "under 1e-24", "DD-r²SCAN": "under 1e-24", "HISS": "under 1e-24", "r²SCAN": "under 1e-24"}, "in_HSE06": {"coupling_eV_per_u½Å": 0.077, "coupling_taken_at": "Ga_Al–N_O(+1)", "Sommerfeld_factor_at_300_K": 20.0}}, "hole_capture": {"reaction": "Ga_Al–N_O(+1) + h⁺ → Ga_Al–N_O(+2)", "centre": "repulsive", "energy_released_eV": {"HSE06": 1.2, "DD-r²SCAN": 2.31, "HISS": 1.85, "r²SCAN": 0.42}, "barrier_on_the_curves_eV": {"HSE06": 0.03, "DD-r²SCAN": 0.04, "HISS": 0.0, "r²SCAN": 0.19}, "Marcus's_barrier_eV": {"HSE06": 0.03, "DD-r²SCAN": 0.03, "HISS": 0.0, "r²SCAN": 0.19}, "emitted_light_eV": {"DD-r²SCAN": 0.49}, "absorbed_light_that_frees_the_carrier_eV": {"HSE06": 2.98, "DD-r²SCAN": 4.22, "HISS": 3.75, "r²SCAN": 2.11}, "doubts_on_the_cross_section": "With the coupling at Ga_Al–N_O(+1) instead, HSE06 gives 3.1e-20 cm².", "direct_multiphonon_cross_section_at_300_K_cm²": {"HSE06": 1.3e-18, "DD-r²SCAN": 1.2e-18, "HISS": 2.6e-18, "r²SCAN": 7.1e-21}, "its_range_among_the_hybrids_in_decades": 0.3, "in_HSE06": {"coupling_eV_per_u½Å": 0.016, "coupling_taken_at": "Ga_Al–N_O(+2)", "Sommerfeld_factor_at_300_K": 0.0013, "coefficient_at_300_K_cm³_per_s": 1e-11, "cross_section_cm²": {"150 K": 1.7e-19, "450 K": 3.1e-18}, "its_activation_energy_near_300_K_eV": 0.06}}, "agreement_between_methods": {"the_level_lies": {"in the gap's lower half": "HSE06, DD-r²SCAN, HISS and r²SCAN"}, "the_lower_barrier_on_the_curves_is": {"the hole's": "HSE06, DD-r²SCAN, HISS and r²SCAN"}, "the_electron's_capture_is": {"inverted": "HSE06, DD-r²SCAN, HISS and r²SCAN"}, "the_hole's_capture_is": {"not inverted": "HSE06 and r²SCAN", "inverted": "DD-r²SCAN and HISS"}, "range_of_λ_among_the_hybrids_as_percent_of_its_mean": 11}, "atoms_in_HSE06": {"orbital_that_takes_the_carrier": "By Löwdin's projections at x = 0.5 and one k-point, which can make like atoms differ, it has 62% on N1 (mostly p), 7% on O7 (mostly p), 7% on O5 (mostly p) and 6% on O1 (mostly p), and 1% on the half of the atoms that is furthest from the defect.", "bonds_and_near_distances_that_change_most_Å_from_+2_to_+1": ["N1–Ga1 2.645 → 2.297", "O1–N1 1.431 → 1.600", "Al3–N1 2.107 → 1.972", "Al2–N1 2.073 → 1.964", "Al4–O5 1.898 → 1.827", "Al3–O8 1.858 → 1.923"], "columns": "atom | place at x = 0, in Å from the defect's middle | move to x = 1, in Å | moments at x = 0 and 1, in μB | Bader charges likewise", "nearest_atoms": ["N1 | 0.27 -0.83 0.99 | 0.08 0.17 -0.17 | 0.63 0.00 | -0.77 -1.32", "Ga1 | -0.27 0.83 -0.99 | 0.00 -0.07 0.12 | 0.01 0.00 | 2.01 2.01", "O1 | -0.62 -0.74 2.11 | 0.00 0.01 -0.02 | 0.09 0.00 | -1.08 -1.20", "O2 | -1.17 2.25 -1.70 | 0.01 -0.04 0.01 | 0.00 0.00 | -1.60 -1.61", "O3 | 1.49 0.84 -1.60 | -0.01 0.01 0.00 | 0.00 0.00 | -1.58 -1.60", "O4 | -0.95 -0.78 -1.65 | -0.02 0.00 -0.03 | 0.01 0.00 | -1.59 -1.61", "Al1 | -0.27 -2.13 -0.38 | 0.04 0.06 0.03 | 0.02 0.00 | 2.58 2.58", "O5 | -1.61 0.80 0.50 | -0.09 0.06 0.01 | 0.05 0.00 | -1.60 -1.63", "Al2 | -0.06 1.02 1.85 | 0.00 -0.03 -0.04 | 0.02 0.00 | 2.58 2.58", "Al3 | 2.31 -0.61 1.48 | -0.09 -0.03 -0.03 | 0.02 0.00 | 2.58 2.57", "O6 | 0.58 2.06 0.53 | -0.01 0.06 0.01 | 0.01 0.00 | -1.66 -1.67", "O7 | 1.55 -1.90 2.73 | 0.02 -0.02 0.03 | 0.07 0.00 | -1.68 -1.72", "Al4 | -2.59 2.19 -0.34 | -0.01 0.01 0.00 | 0.00 0.00 | 2.59 2.59", "O8 | 3.69 -0.58 2.72 | -0.01 -0.01 -0.01 | 0.00 0.00 | -1.73 -1.72"]}, "curves_in_HSE06": {"columns": "x | Q in u½Å | the cell's energy in eV above its own minimum, of Ga_Al–N_O(+2) | of Ga_Al–N_O(+1). Brackets mark a point that the curve leaves out, as one charge's electrons are changing their state there or before it, and a dash one that wasn't obtained.", "points": ["-1.34 | -2.57 | 2.597 | 7.480", "-0.99 | -1.89 | 1.403 | 5.437", "-0.65 | -1.25 | 0.607 | 3.774", "-0.33 | -0.63 | 0.149 | 2.431", "0.00 | 0.00 | 0.000 | 1.379", "0.25 | 0.48 | 0.083 | 0.776", "0.50 | 0.96 | 0.322 | 0.345", "0.75 | 1.44 | 0.699 | 0.086", "1.00 | 1.92 | 1.181 | 0.000", "1.32 | 2.53 | (1.775) | 0.141", "1.66 | 3.18 | – | 0.602", "2.00 | 3.83 | – | 1.405", "2.35 | 4.51 | – | 2.609"]}, "repeats": {"HSE06_in_80_sites_at_one_k_point": {"level_above_valence_band_eV": 1.24, "distance_u½Å": 1.83, "relaxation_energies_eV": [1.62, 1.78], "barriers_eV": {"electron": "over 2.5", "hole": 0.03}, "sum_of_that_cell's_own_two_relaxation_energies_at_those_structures_eV": {"HSE06 in our DFT code": 2.349, "HSE06 in VASP 6.6.1, at 600 eV": 2.345, "the RPA on HSE06's orbitals, in our DFT code, for which one k-point is rough, above all in a narrow gap": 2.45}}, "HSE06_in_380_sites_at_one_k_point": {"level_above_valence_band_eV": 1.23, "distance_u½Å": 1.95, "relaxation_energies_eV": [1.55, 1.77], "barriers_eV": {"electron": "over 2.5", "hole": 0.02}, "cross_sections_at_300_K_cm²": {"electron": "under 1e-24", "hole": 1.3e-18}}}, "host_crystal": {"primitive_cell_Å": ["-4.7596 0.0000 0.0000", "2.3798 -4.1219 0.0000", "-2.3798 1.3740 4.3321"], "supercell_matrix": [[-2, -3, -1], [0, 2, -1], [3, 0, -1]], "nearest_image_Å": 12.7, "means_over_directions_in_r²SCAN": {"optical_permittivity": 3.1, "static_permittivity": 10.1, "mean_longitudinal_optical_phonon_meV": 108}, "masses_of_one_band_and_valley_in_HSE06": {"electron": {"density_of_states": 0.38, "harmonic_mean": 0.38}, "hole": {"density_of_states": 2.1, "harmonic_mean": 0.9}}}, "notes_on_the_results": {"notes_with_values_in_HSE06_unless_they_name_another_method": ["In the search for starts Ga_Al–N_O(+1) had another spin within 0.1 eV, so its spin is undecided.", "In r²SCAN the search's lowest Ga_Al–N_O(+1) had a net spin of 2 μB, but that method's values here are at HSE06's spin."]}, "run_times": ["HSE06 relaxation and search for lower electronic states in our DFT code, 3 runs (190 atoms): 18 to 30 s each on one H100.", "HSE06 in our DFT code: both charges' relaxations, the points of both curves, and the searches for lower electronic states, 3 runs (80 to 380 atoms): 79 to 394 s each on one H100.", "HSE06 relaxation of the perfect supercell, and band edges in the primitive cell, in our DFT code, 3 runs (80 to 380 atoms): 9 to 22 s each on one H200.", "HSE06 electron–phonon couplings with the band edges in our DFT code, 2 runs (190 to 380 atoms): 104 to 400 s each on one H100.", "DD-r²SCAN in our DFT code: both charges' relaxations, the points of both curves, and the searches for lower electronic states (190 atoms): 188 s on one H100.", "DD-r²SCAN relaxation of the perfect supercell, and band edges in the primitive cell, in our DFT code (190 atoms): 14 s on one H200.", "HISS in our DFT code: both charges' relaxations, the points of both curves, and the searches for lower electronic states (190 atoms): 247 s on one H100.", "HISS relaxation of the perfect supercell, and band edges in the primitive cell, in our DFT code (190 atoms): 28 s on one H200.", "r²SCAN in our DFT code: both charges' relaxations, the points of both curves, and the searches for lower electronic states (190 atoms): 521 s on 32 vCPUs (Intel Xeon 6975P-C).", "r²SCAN relaxation of the perfect supercell, and band edges in the primitive cell, in our DFT code (190 atoms): 12 s on 32 vCPUs (AMD EPYC).", "two points in the RPA on HSE06's orbitals in our DFT code, in the small cell, 2 runs (80 atoms): 78 to 121 s each on one H100."]}